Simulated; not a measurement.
{"material": "amorphous Al₀.₉Mg₀.₁O₁.₂₄N₀.₁₄ on GaN", "family": "amorphous insulators on GaN and silicon carbide", "design": {"channel": "GaN", "host": "Al", "guest": "Mg", "share": 0.1, "nitrogen": 0.1}, "what": "one periodic stack of amorphous Al₀.₉Mg₀.₁O₁.₂₄N₀.₁₄ and GaN(0001), with two interfaces", "formula": "Al51Ga120Mg6H18N129O78", "method": "Quenched from the melt with the learned potential PET-MAD, and partly relaxed in r²SCAN with the channel's inner planes held. The barriers use this stack's line-up, HSE06 edges for the channel, and dielectric-dependent PBE0 edges for the vibrating glass. The channel is two mirrored halves, whose backs are capped with hydrogen and face each other across a gap.", "check_against_measurements": {"summary": "Barriers for holes were compared with 18 photoemission values from three groups, mostly of simple oxides on GaN. A change of insulator within one group's values was 0.63 eV off, against 1.03 eV for predicting no change, but among the metal oxides alone it was hardly better than predicting no change. Barriers for electrons failed the same check (1.6 eV off, no better than no change), and oxynitrides, the interface's own dipole and the other properties are unchecked.", "properties": {"barrier for holes": {"bar": "missed, with an error in a change of 0.63 eV, where 0.5 was allowed and predicting no change gives 1.03", "least_change_taken_as_resolved": "0.65 eV"}}, "failed": {"barrier for electrons": "an error in a change of 1.63 eV, against a bar of 0.50 and 1.60 for predicting no change"}}, "known_limit": "Against 12 measured cases on GaN and SiC, ten of this method's conduction edges were within about 0.8 eV, as often high as low. MgO's was about 3 eV too low, and that of an oxide of Al and Ti 1.5 eV too high. So a change in the barrier for electrons between insulators was no better than predicting none.", "caveats": ["By our own rule, a cell is partly crystallised if its cations' strongest Bragg peak is over half a perfect crystal's. Glassy ones have 0.15 to 0.4 of it, and some lie between.", "The hybrid's gaps of these glasses can miss those of real films by about 2 eV either way. Silica's is 9.9 eV against a measured 8.9 (Afanas'ev and Stesmans, 2000), and MgO's barriers on GaN are 2.3 eV for holes and 0.1 for electrons, against a measured 1.2 and 2.8 (Supardan and colleagues, 2019)."], "against_photoemission": "This very pair wasn't compared. In the check's Al₂O₃ on GaN, the insulator's conduction edge over the channel's valence edge is 0.13 eV above the median of 3 series of measurements (whose values span 0.8 eV), and the barrier for holes is within 0.1 eV of the median of 2 series of measurements (whose values span 0.8 eV). Nitrogen moves the valence edge, and this design may miss by another amount.", "quench_ps": 13.8, "partly_crystallised": false, "strongest_bragg_peak_of_the_cations": 0.161, "barriers_ev": {"electrons": 3.074, "holes": 0.231}, "r2scan_gap_at_one_k_point_ev": 0.454, "largest_force_left_ev_angstrom": 0.264, "structure_from_learned_potential": {"lattice_angstrom": [[9.567, 5.524, 0.0], [-9.567, 5.524, 0.0], [0.0, 0.0, 47.355]], "sites_fractional": [["Ga", 0.9908, 0.4965, 0.5932], ["Ga", 0.171, 0.8363, 0.5892], ["Ga", 0.0072, 0.0041, 0.5913], ["Ga", 0.1583, 0.333, 0.5916], ["Ga", 0.3316, 0.6677, 0.5926], ["Ga", 0.3367, 0.1741, 0.592], ["Ga", 0.4964, 0.5001, 0.5905], ["Ga", 0.6718, 0.8383, 0.59], ["Ga", 0.5003, 0.001, 0.5908], ["Ga", 0.6671, 0.343, 0.5934], ["Ga", 0.8371, 0.6755, 0.5946], ["Ga", 0.8332, 0.1708, 0.5918], ["N", 0.1631, 0.6628, 0.5796], ["N", 0.3371, 0.007, 0.5785], ["N", 0.1695, 0.1717, 0.5784], ["N", 0.3273, 0.5002, 0.5792], ["N", 0.5006, 0.8327, 0.5783], ["N", 0.501, 0.3364, 0.578], ["N", 0.6684, 0.6693, 0.5794], ["N", 0.8392, 0.0056, 0.5791], ["N", 0.6661, 0.1729, 0.58], ["N", 0.8321, 0.5081, 0.5793], ["N", 0.0023, 0.8362, 0.5783], ["N", 0.9954, 0.3355, 0.5781], ["Ga", 0.1658, 0.6649, 0.5376], ["Ga", 0.3342, 0.0017, 0.537], ["Ga", 0.1674, 0.1674, 0.5372], ["Ga", 0.3322, 0.5, 0.5375], ["Ga", 0.4996, 0.8326, 0.537], ["Ga", 0.5005, 0.3333, 0.5371], ["Ga", 0.6677, 0.6666, 0.5376], ["Ga", 0.8347, 0.0012, 0.5372], ["Ga", 0.6668, 0.1683, 0.5378], ["Ga", 0.8332, 0.5013, 0.538], ["Ga", 0.9993, 0.833, 0.5372], ["Ga", 0.9995, 0.334, 0.5371], ["N", 0.0, 0.5, 0.5241], ["N", 0.1667, 0.8333, 0.5241], ["N", 0.0, 0.0, 0.5241], ["N", 0.1667, 0.3333, 0.5241], ["N", 0.3333, 0.6667, 0.5241], ["N", 0.3333, 0.1667, 0.5241], ["N", 0.5, 0.5, 0.5241], ["N", 0.6667, 0.8333, 0.5241], ["N", 0.5, 0.0, 0.5241], ["N", 0.6667, 0.3333, 0.5241], ["N", 0.8333, 0.6667, 0.5241], ["N", 0.8333, 0.1667, 0.5241], ["Ga", 0.0, 0.5, 0.4828], ["Ga", 0.1667, 0.8333, 0.4828], ["Ga", 0.0, 0.0, 0.4828], ["Ga", 0.1667, 0.3333, 0.4828], ["Ga", 0.3333, 0.6667, 0.4828], ["Ga", 0.3333, 0.1667, 0.4828], ["Ga", 0.5, 0.5, 0.4828], ["Ga", 0.6667, 0.8333, 0.4828], ["Ga", 0.5, 0.0, 0.4828], ["Ga", 0.6667, 0.3333, 0.4828], ["Ga", 0.8333, 0.6667, 0.4828], ["Ga", 0.8333, 0.1667, 0.4828], ["N", 0.1667, 0.6667, 0.4693], ["N", 0.3333, 1.0, 0.4693], ["N", 0.1667, 0.1667, 0.4693], ["N", 0.3333, 0.5, 0.4693], ["N", 0.5, 0.8333, 0.4693], ["N", 0.5, 0.3333, 0.4693], ["N", 0.6667, 0.6667, 0.4693], ["N", 0.8333, 1.0, 0.4693], ["N", 0.6667, 0.1667, 0.4693], ["N", 0.8333, 0.5, 0.4693], ["N", 0.0, 0.8333, 0.4693], ["N", 1.0, 0.3333, 0.4693], ["Ga", 0.1667, 0.6667, 0.428], ["Ga", 0.3333, 1.0, 0.428], ["Ga", 0.1667, 0.1667, 0.428], ["Ga", 0.3333, 0.5, 0.428], ["Ga", 0.5, 0.8333, 0.428], ["Ga", 0.5, 0.3333, 0.428], ["Ga", 0.6667, 0.6667, 0.428], ["Ga", 0.8333, 1.0, 0.428], ["Ga", 0.6667, 0.1667, 0.428], ["Ga", 0.8333, 0.5, 0.428], ["Ga", 0.0, 0.8333, 0.428], ["Ga", 1.0, 0.3333, 0.428], ["N", 0.0, 0.5, 0.4144], ["N", 0.1667, 0.8333, 0.4144], ["N", 0.0, 0.0, 0.4144], ["N", 0.1667, 0.3333, 0.4144], ["N", 0.3333, 0.6667, 0.4144], ["N", 0.3333, 0.1667, 0.4144], ["N", 0.5, 0.5, 0.4144], ["N", 0.6667, 0.8333, 0.4144], ["N", 0.5, 0.0, 0.4144], ["N", 0.6667, 0.3333, 0.4144], ["N", 0.8333, 0.6667, 0.4144], ["N", 0.8333, 0.1667, 0.4144], ["Ga", 0.0, 0.5, 0.3731], ["Ga", 0.1667, 0.8333, 0.3731], ["Ga", 0.0, 0.0, 0.3731], ["Ga", 0.1667, 0.3333, 0.3731], ["Ga", 0.3333, 0.6667, 0.3731], ["Ga", 0.3333, 0.1667, 0.3731], ["Ga", 0.5, 0.5, 0.3731], ["Ga", 0.6667, 0.8333, 0.3731], ["Ga", 0.5, 0.0, 0.3731], ["Ga", 0.6667, 0.3333, 0.3731], ["Ga", 0.8333, 0.6667, 0.3731], ["Ga", 0.8333, 0.1667, 0.3731], ["N", 0.1667, 0.6667, 0.3596], ["N", 0.3333, 1.0, 0.3596], ["N", 0.1667, 0.1667, 0.3596], ["N", 0.3333, 0.5, 0.3596], ["N", 0.5, 0.8333, 0.3596], ["N", 0.5, 0.3333, 0.3596], ["N", 0.6667, 0.6667, 0.3596], ["N", 0.8333, 1.0, 0.3596], ["N", 0.6667, 0.1667, 0.3596], ["N", 0.8333, 0.5, 0.3596], ["N", 0.0, 0.8333, 0.3596], ["N", 1.0, 0.3333, 0.3596], ["H", 0.3333, 1.0, 0.3381], ["H", 0.1667, 0.1667, 0.3381], ["H", 0.3333, 0.5, 0.3381], ["H", 0.5, 0.8333, 0.3381], ["H", 0.6667, 0.6667, 0.3381], ["H", 0.6667, 0.1667, 0.3381], ["H", 0.8333, 0.5, 0.3381], ["H", 0.0, 0.8333, 0.3381], ["H", 1.0, 0.3333, 0.3381], ["Ga", 0.0024, 0.5029, 0.0014], ["Ga", 0.1666, 0.8311, 0.0007], ["Ga", 0.9985, 0.9987, 0.9979], ["Ga", 0.1696, 0.3364, 0.0004], ["Ga", 0.3374, 0.6671, 0.0002], ["Ga", 0.3288, 0.1582, 0.0004], ["Ga", 0.4977, 0.4937, 0.9999], ["Ga", 0.6665, 0.8297, 0.9977], ["Ga", 0.4992, 0.9954, 0.0025], ["Ga", 0.668, 0.3312, 0.0021], ["Ga", 0.8369, 0.669, 0.9979], ["Ga", 0.8373, 0.1675, 0.0025], ["N", 0.1699, 0.6669, 0.0137], ["N", 0.3319, 0.9958, 0.0141], ["N", 0.166, 0.1659, 0.012], ["N", 0.3344, 0.4997, 0.0145], ["N", 0.504, 0.832, 0.0137], ["N", 0.4982, 0.325, 0.014], ["N", 0.6676, 0.6628, 0.012], ["N", 0.8316, 0.9975, 0.0131], ["N", 0.667, 0.1642, 0.0143], ["N", 0.8332, 0.5011, 0.0128], ["N", 0.0012, 0.8331, 0.0133], ["N", 0.0029, 0.3358, 0.0142], ["Ga", 0.1678, 0.6671, 0.0551], ["Ga", 0.3328, 0.9995, 0.0554], ["Ga", 0.1661, 0.1663, 0.0543], ["Ga", 0.3336, 0.5, 0.0551], ["Ga", 0.5011, 0.8325, 0.055], ["Ga", 0.4994, 0.3325, 0.0552], ["Ga", 0.6671, 0.6664, 0.054], ["Ga", 0.8328, 0.9987, 0.0545], ["Ga", 0.6668, 0.1664, 0.0556], ["Ga", 0.8335, 0.5012, 0.0549], ["Ga", 0.9998, 0.8333, 0.0545], ["Ga", 0.0009, 0.334, 0.0554], ["N", 0.0, 0.5, 0.0684], ["N", 0.1667, 0.8333, 0.0684], ["N", 0.0, 0.0, 0.0684], ["N", 0.1667, 0.3333, 0.0684], ["N", 0.3333, 0.6667, 0.0684], ["N", 0.3333, 0.1667, 0.0684], ["N", 0.5, 0.5, 0.0684], ["N", 0.6667, 0.8333, 0.0684], ["N", 0.5, 0.0, 0.0684], ["N", 0.6667, 0.3333, 0.0684], ["N", 0.8333, 0.6667, 0.0684], ["N", 0.8333, 0.1667, 0.0684], ["Ga", 0.0, 0.5, 0.1097], ["Ga", 0.1667, 0.8333, 0.1097], ["Ga", 0.0, 0.0, 0.1097], ["Ga", 0.1667, 0.3333, 0.1097], ["Ga", 0.3333, 0.6667, 0.1097], ["Ga", 0.3333, 0.1667, 0.1097], ["Ga", 0.5, 0.5, 0.1097], ["Ga", 0.6667, 0.8333, 0.1097], ["Ga", 0.5, 0.0, 0.1097], ["Ga", 0.6667, 0.3333, 0.1097], ["Ga", 0.8333, 0.6667, 0.1097], ["Ga", 0.8333, 0.1667, 0.1097], ["N", 0.1667, 0.6667, 0.1232], ["N", 0.3333, 1.0, 0.1232], ["N", 0.1667, 0.1667, 0.1232], ["N", 0.3333, 0.5, 0.1232], ["N", 0.5, 0.8333, 0.1232], ["N", 0.5, 0.3333, 0.1232], ["N", 0.6667, 0.6667, 0.1232], ["N", 0.8333, 1.0, 0.1232], ["N", 0.6667, 0.1667, 0.1232], ["N", 0.8333, 0.5, 0.1232], ["N", 0.0, 0.8333, 0.1232], ["N", 1.0, 0.3333, 0.1232], ["Ga", 0.1667, 0.6667, 0.1645], ["Ga", 0.3333, 1.0, 0.1645], ["Ga", 0.1667, 0.1667, 0.1645], ["Ga", 0.3333, 0.5, 0.1645], ["Ga", 0.5, 0.8333, 0.1645], ["Ga", 0.5, 0.3333, 0.1645], ["Ga", 0.6667, 0.6667, 0.1645], ["Ga", 0.8333, 1.0, 0.1645], ["Ga", 0.6667, 0.1667, 0.1645], ["Ga", 0.8333, 0.5, 0.1645], ["Ga", 0.0, 0.8333, 0.1645], ["Ga", 1.0, 0.3333, 0.1645], ["N", 0.0, 0.5, 0.1781], ["N", 0.1667, 0.8333, 0.1781], ["N", 0.0, 0.0, 0.1781], ["N", 0.1667, 0.3333, 0.1781], ["N", 0.3333, 0.6667, 0.1781], ["N", 0.3333, 0.1667, 0.1781], ["N", 0.5, 0.5, 0.1781], ["N", 0.6667, 0.8333, 0.1781], ["N", 0.5, 0.0, 0.1781], ["N", 0.6667, 0.3333, 0.1781], ["N", 0.8333, 0.6667, 0.1781], ["N", 0.8333, 0.1667, 0.1781], ["Ga", 0.0, 0.5, 0.2194], ["Ga", 0.1667, 0.8333, 0.2194], ["Ga", 0.0, 0.0, 0.2194], ["Ga", 0.1667, 0.3333, 0.2194], ["Ga", 0.3333, 0.6667, 0.2194], ["Ga", 0.3333, 0.1667, 0.2194], ["Ga", 0.5, 0.5, 0.2194], ["Ga", 0.6667, 0.8333, 0.2194], ["Ga", 0.5, 0.0, 0.2194], ["Ga", 0.6667, 0.3333, 0.2194], ["Ga", 0.8333, 0.6667, 0.2194], ["Ga", 0.8333, 0.1667, 0.2194], ["N", 0.1667, 0.6667, 0.2329], ["N", 0.3333, 1.0, 0.2329], ["N", 0.1667, 0.1667, 0.2329], ["N", 0.3333, 0.5, 0.2329], ["N", 0.5, 0.8333, 0.2329], ["N", 0.5, 0.3333, 0.2329], ["N", 0.6667, 0.6667, 0.2329], ["N", 0.8333, 1.0, 0.2329], ["N", 0.6667, 0.1667, 0.2329], ["N", 0.8333, 0.5, 0.2329], ["N", 0.0, 0.8333, 0.2329], ["N", 1.0, 0.3333, 0.2329], ["H", 0.3333, 1.0, 0.2544], ["H", 0.1667, 0.1667, 0.2544], ["H", 0.3333, 0.5, 0.2544], ["H", 0.5, 0.8333, 0.2544], ["H", 0.6667, 0.6667, 0.2544], ["H", 0.6667, 0.1667, 0.2544], ["H", 0.8333, 0.5, 0.2544], ["H", 0.0, 0.8333, 0.2544], ["H", 1.0, 0.3333, 0.2544], ["O", 0.5016, 0.9662, 0.6294], ["Al", 0.004, 0.0406, 0.7963], ["Al", 0.868, 0.7969, 0.8765], ["Al", 0.5339, 0.4698, 0.7595], ["N", 0.3732, 0.5, 0.7647], ["O", 0.8675, 0.9144, 0.6829], ["O", 0.6949, 0.1498, 0.7715], ["O", 0.1421, 0.6257, 0.8609], ["Al", 0.9298, 0.1555, 0.8412], ["Al", 0.3296, 0.8384, 0.6482], ["O", 0.1001, 0.2842, 0.6294], ["O", 0.002, 0.5161, 0.9614], ["N", 0.6088, 0.3737, 0.8428], ["O", 0.376, 0.9594, 0.677], ["Mg", 0.5121, 0.7657, 0.9319], ["Al", 0.5339, 0.572, 0.7], ["O", 0.8299, 0.3965, 0.784], ["O", 0.3702, 0.566, 0.6991], ["N", 0.4464, 0.4346, 0.9626], ["Mg", 0.2419, 0.566, 0.6711], ["O", 0.1881, 0.2242, 0.6779], ["O", 0.5031, 0.0027, 0.9625], ["Mg", 0.7234, 0.7537, 0.7659], ["O", 0.586, 0.8211, 0.7726], ["Al", 0.5299, 0.0382, 0.6976], ["O", 0.1119, 0.823, 0.828], ["Al", 0.8147, 0.2299, 0.8969], ["N", 0.8128, 0.3715, 0.8772], ["O", 0.8165, 0.8523, 0.9085], ["Al", 0.3373, 0.969, 0.9448], ["O", 0.6373, 0.5755, 0.7895], ["O", 0.3645, 0.6622, 0.9623], ["Al", 0.2188, 0.8469, 0.6955], ["O", 0.8304, 0.102, 0.875], ["Al", 0.0429, 0.8026, 0.7927], ["O", 0.0633, 0.6741, 0.7748], ["Al", 0.4085, 0.7018, 0.7801], ["N", 0.3152, 0.0869, 0.833], ["O", 0.0831, 0.318, 0.8527], ["O", 0.3478, 0.1304, 0.9587], ["O", 0.6374, 0.3011, 0.9614], ["Mg", 0.0316, 0.444, 0.8772], ["O", 0.0359, 0.0582, 0.8347], ["O", 0.3603, 0.5479, 0.8628], ["Mg", 0.2268, 0.0522, 0.749], ["O", 0.8129, 0.1529, 0.6316], ["Al", 0.5447, 0.4324, 0.8124], ["Al", 0.6558, 0.2969, 0.7684], ["O", 0.4801, 0.4992, 0.629], ["O", 0.0539, 0.0051, 0.6304], ["O", 0.1809, 0.8269, 0.9606], ["Al", 0.4585, 0.5044, 0.8884], ["O", 0.072, 0.0416, 0.7248], ["O", 0.3479, 0.2309, 0.7258], ["O", 0.5095, 0.9774, 0.7315], ["O", 0.3565, 0.9498, 0.9096], ["Al", 0.9593, 0.2972, 0.6515], ["Al", 0.2447, 0.8039, 0.7611], ["Al", 0.0575, 0.7163, 0.8745], ["O", 0.9056, 0.1199, 0.8015], ["O", 0.6688, 0.1306, 0.9166], ["O", 0.686, 0.853, 0.631], ["O", 0.9541, 0.4622, 0.7307], ["Al", 0.2917, 0.5238, 0.734], ["Al", 0.0518, 0.8505, 0.6446], ["O", 0.2112, 0.7158, 0.6743], ["Al", 0.7305, 0.9207, 0.8836], ["Al", 0.3062, 0.6644, 0.8464], ["Al", 0.8278, 0.5331, 0.7197], ["Al", 0.2616, 0.3655, 0.8516], ["Al", 0.8272, 0.5096, 0.6483], ["O", 0.3409, 0.2179, 0.6311], ["O", 0.0608, 0.3906, 0.7843], ["O", 0.345, 0.6847, 0.6331], ["Al", 0.9979, 0.3573, 0.7082], ["O", 0.9785, 0.9876, 0.9604], ["O", 0.2766, 0.6642, 0.7495], ["O", 0.5788, 0.208, 0.6909], ["O", 0.5594, 0.8708, 0.8943], ["O", 0.7684, 0.843, 0.8561], ["O", 0.8372, 0.216, 0.9642], ["Al", 0.6974, 0.2658, 0.8486], ["O", 0.1684, 0.1433, 0.7805], ["O", 0.7751, 0.9876, 0.7347], ["O", 0.8268, 0.5115, 0.6835], ["N", 0.4954, 0.2918, 0.7841], ["O", 0.6258, 0.5328, 0.8922], ["O", 0.8772, 0.6996, 0.9578], ["Al", 0.841, 0.842, 0.9451], ["Al", 0.5211, 0.2993, 0.7105], ["Al", 0.6351, 0.9813, 0.7545], ["O", 0.1419, 0.3518, 0.7245], ["O", 0.1939, 0.8481, 0.6281], ["O", 0.3798, 0.8551, 0.8489], ["Al", 0.4421, 0.2237, 0.8575], ["O", 0.0391, 0.6648, 0.9098], ["O", 0.5082, 0.411, 0.6836], ["Al", 0.6636, 0.0007, 0.6439], ["O", 0.8048, 0.2241, 0.8292], ["Mg", 0.507, 0.6714, 0.6435], ["O", 0.6436, 0.981, 0.6799], ["O", 0.3062, 0.6035, 0.8112], ["Al", 0.1324, 0.9806, 0.8459], ["O", 0.0837, 0.872, 0.6806], ["O", 0.9285, 0.4407, 0.6303], ["O", 0.3597, 0.3159, 0.8761], ["O", 0.8926, 0.7166, 0.7254], ["O", 0.5382, 0.13, 0.866], ["O", 0.1567, 0.3739, 0.9612], ["O", 0.2165, 0.8787, 0.7304], ["O", 0.875, 0.6483, 0.8649], ["N", 0.8692, 0.703, 0.6356], ["Al", 0.0234, 0.6765, 0.9449], ["Al", 0.4831, 0.3035, 0.9541], ["Al", 0.1699, 0.1794, 0.6443], ["O", 0.0589, 0.4311, 0.675], ["Al", 0.9745, 0.8783, 0.7087], ["O", 0.6024, 0.611, 0.7332], ["Al", 0.3335, 0.4972, 0.9495], ["O", 0.2168, 0.9365, 0.782], ["O", 0.6776, 0.8171, 0.9586], ["O", 0.3669, 0.842, 0.7903], ["Al", 0.7309, 0.4842, 0.8731], ["Al", 0.3197, 0.1998, 0.8015], ["O", 0.656, 0.3882, 0.6318], ["N", 0.3356, 0.3613, 0.8179], ["Al", 0.4961, 0.3672, 0.6476], ["O", 0.925, 0.862, 0.7861], ["Al", 0.3094, 0.9166, 0.8178], ["Al", 0.1868, 0.217, 0.7137], ["Al", 0.2455, 0.432, 0.7939], ["Al", 0.6629, 0.157, 0.9512], ["Al", 0.8548, 0.246, 0.7931], ["Al", 0.7796, 0.7877, 0.6564], ["O", 0.9822, 0.3322, 0.9129], ["O", 0.8969, 0.1968, 0.6881], ["O", 0.0608, 0.8873, 0.8772], ["O", 0.6252, 0.6835, 0.6729], ["Al", 0.8023, 0.0201, 0.6996], ["N", 0.656, 0.4031, 0.7375], ["Al", 0.9967, 0.3584, 0.9485], ["Al", 0.4663, 0.9584, 0.8822], ["Al", 0.9972, 0.4959, 0.7683], ["O", 0.4034, 0.5645, 0.9167]]}, "structure_after_r2scan": {"lattice_angstrom": [[9.567, 5.524, 0.0], [-9.567, 5.524, 0.0], [0.0, 0.0, 47.355]], "sites_fractional": [["Ga", 0.9898, 0.4936, 0.5937], ["Ga", 0.1695, 0.8341, 0.5894], ["Ga", 0.0053, 0.0012, 0.5917], ["Ga", 0.1569, 0.3299, 0.5923], ["Ga", 0.3311, 0.6653, 0.5932], ["Ga", 0.3355, 0.1717, 0.5925], ["Ga", 0.4953, 0.4974, 0.5914], ["Ga", 0.6691, 0.8343, 0.591], ["Ga", 0.4989, 0.9985, 0.5915], ["Ga", 0.6657, 0.3403, 0.5938], ["Ga", 0.8357, 0.6721, 0.5951], ["Ga", 0.8317, 0.168, 0.5925], ["N", 0.1626, 0.6609, 0.5797], ["N", 0.3362, 0.005, 0.5786], ["N", 0.1682, 0.1691, 0.5785], ["N", 0.3263, 0.4975, 0.5794], ["N", 0.4997, 0.8306, 0.5784], ["N", 0.4998, 0.3343, 0.5782], ["N", 0.6668, 0.6666, 0.5796], ["N", 0.8367, 0.0021, 0.5794], ["N", 0.665, 0.1704, 0.5801], ["N", 0.831, 0.5051, 0.5793], ["N", 0.0008, 0.8337, 0.5783], ["N", 0.9943, 0.3325, 0.5783], ["Ga", 0.1657, 0.6645, 0.5379], ["Ga", 0.3343, 0.0017, 0.5373], ["Ga", 0.1673, 0.1673, 0.5375], ["Ga", 0.332, 0.4996, 0.5379], ["Ga", 0.4997, 0.8324, 0.5374], ["Ga", 0.5004, 0.3332, 0.5375], ["Ga", 0.6676, 0.6664, 0.538], ["Ga", 0.8343, 0.0007, 0.5377], ["Ga", 0.6666, 0.1681, 0.5382], ["Ga", 0.833, 0.5011, 0.5382], ["Ga", 0.999, 0.8327, 0.5374], ["Ga", 0.9994, 0.3336, 0.5375], ["N", 0.0, 0.5, 0.5241], ["N", 0.1667, 0.8333, 0.5241], ["N", 0.0, 0.0, 0.5241], ["N", 0.1667, 0.3333, 0.5241], ["N", 0.3333, 0.6667, 0.5241], ["N", 0.3333, 0.1667, 0.5241], ["N", 0.5, 0.5, 0.5241], ["N", 0.6667, 0.8333, 0.5241], ["N", 0.5, 0.0, 0.5241], ["N", 0.6667, 0.3333, 0.5241], ["N", 0.8333, 0.6667, 0.5241], ["N", 0.8333, 0.1667, 0.5241], ["Ga", 0.0, 0.5, 0.4828], ["Ga", 0.1667, 0.8333, 0.4828], ["Ga", 0.0, 0.0, 0.4828], ["Ga", 0.1667, 0.3333, 0.4828], ["Ga", 0.3333, 0.6667, 0.4828], ["Ga", 0.3333, 0.1667, 0.4828], ["Ga", 0.5, 0.5, 0.4828], ["Ga", 0.6667, 0.8333, 0.4828], ["Ga", 0.5, 0.0, 0.4828], ["Ga", 0.6667, 0.3333, 0.4828], ["Ga", 0.8333, 0.6667, 0.4828], ["Ga", 0.8333, 0.1667, 0.4828], ["N", 0.1667, 0.6667, 0.4693], ["N", 0.3333, 1.0, 0.4693], ["N", 0.1667, 0.1667, 0.4693], ["N", 0.3333, 0.5, 0.4693], ["N", 0.5, 0.8333, 0.4693], ["N", 0.5, 0.3333, 0.4693], ["N", 0.6667, 0.6667, 0.4693], ["N", 0.8333, 1.0, 0.4693], ["N", 0.6667, 0.1667, 0.4693], ["N", 0.8333, 0.5, 0.4693], ["N", 0.0, 0.8333, 0.4693], ["N", 1.0, 0.3333, 0.4693], ["Ga", 0.1667, 0.6667, 0.428], ["Ga", 0.3333, 1.0, 0.428], ["Ga", 0.1667, 0.1667, 0.428], ["Ga", 0.3333, 0.5, 0.428], ["Ga", 0.5, 0.8333, 0.428], ["Ga", 0.5, 0.3333, 0.428], ["Ga", 0.6667, 0.6667, 0.428], ["Ga", 0.8333, 1.0, 0.428], ["Ga", 0.6667, 0.1667, 0.428], ["Ga", 0.8333, 0.5, 0.428], ["Ga", 0.0, 0.8333, 0.428], ["Ga", 1.0, 0.3333, 0.428], ["N", 0.0, 0.5, 0.4144], ["N", 0.1667, 0.8333, 0.4144], ["N", 0.0, 0.0, 0.4144], ["N", 0.1667, 0.3333, 0.4144], ["N", 0.3333, 0.6667, 0.4144], ["N", 0.3333, 0.1667, 0.4144], ["N", 0.5, 0.5, 0.4144], ["N", 0.6667, 0.8333, 0.4144], ["N", 0.5, 0.0, 0.4144], ["N", 0.6667, 0.3333, 0.4144], ["N", 0.8333, 0.6667, 0.4144], ["N", 0.8333, 0.1667, 0.4144], ["Ga", 0.0, 0.5, 0.3731], ["Ga", 0.1667, 0.8333, 0.3731], ["Ga", 0.0, 0.0, 0.3731], ["Ga", 0.1667, 0.3333, 0.3731], ["Ga", 0.3333, 0.6667, 0.3731], ["Ga", 0.3333, 0.1667, 0.3731], ["Ga", 0.5, 0.5, 0.3731], ["Ga", 0.6667, 0.8333, 0.3731], ["Ga", 0.5, 0.0, 0.3731], ["Ga", 0.6667, 0.3333, 0.3731], ["Ga", 0.8333, 0.6667, 0.3731], ["Ga", 0.8333, 0.1667, 0.3731], ["N", 0.1667, 0.6667, 0.3596], ["N", 0.3333, 1.0, 0.3596], ["N", 0.1667, 0.1667, 0.3596], ["N", 0.3333, 0.5, 0.3596], ["N", 0.5, 0.8333, 0.3596], ["N", 0.5, 0.3333, 0.3596], ["N", 0.6667, 0.6667, 0.3596], ["N", 0.8333, 1.0, 0.3596], ["N", 0.6667, 0.1667, 0.3596], ["N", 0.8333, 0.5, 0.3596], ["N", 0.0, 0.8333, 0.3596], ["N", 1.0, 0.3333, 0.3596], ["H", 0.3333, 1.0, 0.3381], ["H", 0.1667, 0.1667, 0.3381], ["H", 0.3333, 0.5, 0.3381], ["H", 0.5, 0.8333, 0.3381], ["H", 0.6667, 0.6667, 0.3381], ["H", 0.6667, 0.1667, 0.3381], ["H", 0.8333, 0.5, 0.3381], ["H", 0.0, 0.8333, 0.3381], ["H", 1.0, 0.3333, 0.3381], ["Ga", 0.0033, 0.5036, 0.0015], ["Ga", 0.1699, 0.8377, 0.0008], ["Ga", 0.0005, 0.001, 0.9976], ["Ga", 0.1695, 0.337, 0.0004], ["Ga", 0.3377, 0.6681, 0.0003], ["Ga", 0.3406, 0.1763, 0.9949], ["Ga", 0.4981, 0.4923, 0.9999], ["Ga", 0.6665, 0.8311, 0.9981], ["Ga", 0.4978, 0.9982, 0.0024], ["Ga", 0.6673, 0.3338, 0.0002], ["Ga", 0.8377, 0.6703, 0.9985], ["Ga", 0.8373, 0.1694, 0.0025], ["N", 0.1709, 0.6704, 0.0137], ["N", 0.3336, 0.006, 0.013], ["N", 0.1705, 0.1684, 0.0109], ["N", 0.3346, 0.501, 0.0147], ["N", 0.5037, 0.8344, 0.0137], ["N", 0.5027, 0.3283, 0.0145], ["N", 0.6682, 0.6644, 0.0123], ["N", 0.8329, 0.9997, 0.0132], ["N", 0.6674, 0.1672, 0.014], ["N", 0.8339, 0.5018, 0.0127], ["N", 0.0021, 0.8352, 0.0134], ["N", 0.0036, 0.337, 0.0146], ["Ga", 0.168, 0.6676, 0.0548], ["Ga", 0.3329, 0.0019, 0.0543], ["Ga", 0.1679, 0.1665, 0.0533], ["Ga", 0.3335, 0.5001, 0.055], ["Ga", 0.501, 0.833, 0.0548], ["Ga", 0.4994, 0.3318, 0.0548], ["Ga", 0.6668, 0.6661, 0.0539], ["Ga", 0.8331, 0.999, 0.0543], ["Ga", 0.6666, 0.1672, 0.0551], ["Ga", 0.8327, 0.5006, 0.0545], ["Ga", 0.9999, 0.8337, 0.0544], ["Ga", 0.0012, 0.3341, 0.0554], ["N", 0.0, 0.5, 0.0684], ["N", 0.1667, 0.8333, 0.0684], ["N", 0.0, 0.0, 0.0684], ["N", 0.1667, 0.3333, 0.0684], ["N", 0.3333, 0.6667, 0.0684], ["N", 0.3333, 0.1667, 0.0684], ["N", 0.5, 0.5, 0.0684], ["N", 0.6667, 0.8333, 0.0684], ["N", 0.5, 0.0, 0.0684], ["N", 0.6667, 0.3333, 0.0684], ["N", 0.8333, 0.6667, 0.0684], ["N", 0.8333, 0.1667, 0.0684], ["Ga", 0.0, 0.5, 0.1097], ["Ga", 0.1667, 0.8333, 0.1097], ["Ga", 0.0, 0.0, 0.1097], ["Ga", 0.1667, 0.3333, 0.1097], ["Ga", 0.3333, 0.6667, 0.1097], ["Ga", 0.3333, 0.1667, 0.1097], ["Ga", 0.5, 0.5, 0.1097], ["Ga", 0.6667, 0.8333, 0.1097], ["Ga", 0.5, 0.0, 0.1097], ["Ga", 0.6667, 0.3333, 0.1097], ["Ga", 0.8333, 0.6667, 0.1097], ["Ga", 0.8333, 0.1667, 0.1097], ["N", 0.1667, 0.6667, 0.1232], ["N", 0.3333, 1.0, 0.1232], ["N", 0.1667, 0.1667, 0.1232], ["N", 0.3333, 0.5, 0.1232], ["N", 0.5, 0.8333, 0.1232], ["N", 0.5, 0.3333, 0.1232], ["N", 0.6667, 0.6667, 0.1232], ["N", 0.8333, 1.0, 0.1232], ["N", 0.6667, 0.1667, 0.1232], ["N", 0.8333, 0.5, 0.1232], ["N", 0.0, 0.8333, 0.1232], ["N", 1.0, 0.3333, 0.1232], ["Ga", 0.1667, 0.6667, 0.1645], ["Ga", 0.3333, 1.0, 0.1645], ["Ga", 0.1667, 0.1667, 0.1645], ["Ga", 0.3333, 0.5, 0.1645], ["Ga", 0.5, 0.8333, 0.1645], ["Ga", 0.5, 0.3333, 0.1645], ["Ga", 0.6667, 0.6667, 0.1645], ["Ga", 0.8333, 1.0, 0.1645], ["Ga", 0.6667, 0.1667, 0.1645], ["Ga", 0.8333, 0.5, 0.1645], ["Ga", 0.0, 0.8333, 0.1645], ["Ga", 1.0, 0.3333, 0.1645], ["N", 0.0, 0.5, 0.1781], ["N", 0.1667, 0.8333, 0.1781], ["N", 0.0, 0.0, 0.1781], ["N", 0.1667, 0.3333, 0.1781], ["N", 0.3333, 0.6667, 0.1781], ["N", 0.3333, 0.1667, 0.1781], ["N", 0.5, 0.5, 0.1781], ["N", 0.6667, 0.8333, 0.1781], ["N", 0.5, 0.0, 0.1781], ["N", 0.6667, 0.3333, 0.1781], ["N", 0.8333, 0.6667, 0.1781], ["N", 0.8333, 0.1667, 0.1781], ["Ga", 0.0, 0.5, 0.2194], ["Ga", 0.1667, 0.8333, 0.2194], ["Ga", 0.0, 0.0, 0.2194], ["Ga", 0.1667, 0.3333, 0.2194], ["Ga", 0.3333, 0.6667, 0.2194], ["Ga", 0.3333, 0.1667, 0.2194], ["Ga", 0.5, 0.5, 0.2194], ["Ga", 0.6667, 0.8333, 0.2194], ["Ga", 0.5, 0.0, 0.2194], ["Ga", 0.6667, 0.3333, 0.2194], ["Ga", 0.8333, 0.6667, 0.2194], ["Ga", 0.8333, 0.1667, 0.2194], ["N", 0.1667, 0.6667, 0.2329], ["N", 0.3333, 1.0, 0.2329], ["N", 0.1667, 0.1667, 0.2329], ["N", 0.3333, 0.5, 0.2329], ["N", 0.5, 0.8333, 0.2329], ["N", 0.5, 0.3333, 0.2329], ["N", 0.6667, 0.6667, 0.2329], ["N", 0.8333, 1.0, 0.2329], ["N", 0.6667, 0.1667, 0.2329], ["N", 0.8333, 0.5, 0.2329], ["N", 0.0, 0.8333, 0.2329], ["N", 1.0, 0.3333, 0.2329], ["H", 0.3333, 1.0, 0.2544], ["H", 0.1667, 0.1667, 0.2544], ["H", 0.3333, 0.5, 0.2544], ["H", 0.5, 0.8333, 0.2544], ["H", 0.6667, 0.6667, 0.2544], ["H", 0.6667, 0.1667, 0.2544], ["H", 0.8333, 0.5, 0.2544], ["H", 0.0, 0.8333, 0.2544], ["H", 1.0, 0.3333, 0.2544], ["O", 0.4978, 0.9611, 0.6297], ["Al", 0.9899, 0.0207, 0.7955], ["Al", 0.8502, 0.7745, 0.8778], ["Al", 0.5269, 0.4541, 0.7609], ["N", 0.3656, 0.4849, 0.7657], ["O", 0.8611, 0.9037, 0.6833], ["O", 0.6814, 0.1319, 0.7715], ["O", 0.1159, 0.5966, 0.861], ["Al", 0.9109, 0.1289, 0.8402], ["Al", 0.3231, 0.8292, 0.6483], ["O", 0.0963, 0.2769, 0.6297], ["O", 0.0031, 0.5152, 0.9619], ["N", 0.5872, 0.3537, 0.8473], ["O", 0.37, 0.9445, 0.6776], ["Mg", 0.5079, 0.7584, 0.9323], ["Al", 0.5313, 0.5609, 0.7017], ["O", 0.819, 0.3782, 0.7848], ["O", 0.3674, 0.5571, 0.6997], ["N", 0.4364, 0.4175, 0.9644], ["Mg", 0.2334, 0.5579, 0.6732], ["O", 0.1797, 0.211, 0.6784], ["O", 0.5006, 0.0048, 0.963], ["Mg", 0.7065, 0.7335, 0.769], ["O", 0.5744, 0.8058, 0.7742], ["Al", 0.5218, 0.0223, 0.6988], ["O", 0.0876, 0.7948, 0.8268], ["Al", 0.8076, 0.2009, 0.8977], ["N", 0.7958, 0.3391, 0.8789], ["O", 0.8, 0.8335, 0.9091], ["Al", 0.3385, 0.9749, 0.9439], ["O", 0.6253, 0.555, 0.7919], ["O", 0.3643, 0.6569, 0.9625], ["Al", 0.2101, 0.8344, 0.6955], ["O", 0.817, 0.0735, 0.8744], ["Al", 0.0274, 0.781, 0.7913], ["O", 0.0493, 0.6532, 0.7738], ["Al", 0.396, 0.6827, 0.7811], ["N", 0.2941, 0.0584, 0.8332], ["O", 0.0627, 0.2888, 0.8517], ["O", 0.3632, 0.1453, 0.9542], ["O", 0.6417, 0.307, 0.9597], ["Mg", 0.0127, 0.4108, 0.8752], ["O", 0.0119, 0.0276, 0.8343], ["O", 0.3318, 0.5116, 0.8656], ["Mg", 0.217, 0.0349, 0.7494], ["O", 0.808, 0.1452, 0.632], ["Al", 0.5308, 0.4108, 0.8146], ["Al", 0.6442, 0.2803, 0.7692], ["O", 0.4774, 0.494, 0.6297], ["O", 0.0513, 0.9994, 0.6303], ["O", 0.182, 0.8324, 0.961], ["Al", 0.4224, 0.4533, 0.8915], ["O", 0.0626, 0.0271, 0.7252], ["O", 0.339, 0.2131, 0.7259], ["O", 0.4967, 0.9534, 0.7318], ["O", 0.3479, 0.9379, 0.9094], ["Al", 0.9543, 0.2852, 0.6526], ["Al", 0.2325, 0.7838, 0.761], ["Al", 0.0307, 0.6821, 0.8769], ["O", 0.8891, 0.0976, 0.8008], ["O", 0.6675, 0.1049, 0.9185], ["O", 0.6795, 0.8436, 0.6318], ["O", 0.9411, 0.441, 0.7311], ["Al", 0.2856, 0.5084, 0.7348], ["Al", 0.0485, 0.8449, 0.6449], ["O", 0.1965, 0.7039, 0.6731], ["Al", 0.7094, 0.894, 0.883], ["Al", 0.2835, 0.6347, 0.8476], ["Al", 0.8177, 0.5157, 0.7201], ["Al", 0.2396, 0.3346, 0.8514], ["Al", 0.8245, 0.5018, 0.6489], ["O", 0.3386, 0.2133, 0.6314], ["O", 0.0499, 0.3707, 0.7847], ["O", 0.3427, 0.6799, 0.6333], ["Al", 0.9897, 0.3414, 0.7088], ["O", 0.9732, 0.9847, 0.9603], ["O", 0.2662, 0.646, 0.7495], ["O", 0.5711, 0.192, 0.6921], ["O", 0.541, 0.8485, 0.8938], ["O", 0.7382, 0.8013, 0.8572], ["O", 0.8365, 0.2186, 0.9647], ["Al", 0.681, 0.2422, 0.8496], ["O", 0.1565, 0.1227, 0.7808], ["O", 0.7663, 0.9773, 0.7352], ["O", 0.8157, 0.4917, 0.6838], ["N", 0.4862, 0.2724, 0.786], ["O", 0.5622, 0.4152, 0.907], ["O", 0.8771, 0.6985, 0.9585], ["Al", 0.836, 0.8374, 0.9456], ["Al", 0.5134, 0.2844, 0.7114], ["Al", 0.6238, 0.9635, 0.7551], ["O", 0.1355, 0.3375, 0.7246], ["O", 0.1911, 0.8443, 0.628], ["O", 0.3548, 0.8244, 0.8496], ["Al", 0.4193, 0.1917, 0.8583], ["O", 0.0428, 0.6546, 0.912], ["O", 0.5016, 0.3989, 0.6846], ["Al", 0.6582, 0.993, 0.6446], ["O", 0.788, 0.2018, 0.8295], ["Mg", 0.4987, 0.6613, 0.6463], ["O", 0.6359, 0.9668, 0.6804], ["O", 0.2942, 0.581, 0.8125], ["Al", 0.1099, 0.9506, 0.845], ["O", 0.0797, 0.8661, 0.6807], ["O", 0.9263, 0.4355, 0.6303], ["O", 0.3271, 0.2775, 0.8767], ["O", 0.8884, 0.6999, 0.7239], ["O", 0.5211, 0.1023, 0.8654], ["O", 0.1533, 0.3725, 0.9615], ["O", 0.2069, 0.8622, 0.7304], ["O", 0.8358, 0.6099, 0.8752], ["N", 0.8662, 0.6959, 0.636], ["Al", 0.0261, 0.6775, 0.9462], ["Al", 0.5045, 0.3296, 0.9432], ["Al", 0.1668, 0.1725, 0.6447], ["O", 0.0515, 0.4194, 0.6759], ["Al", 0.9669, 0.8643, 0.709], ["O", 0.5974, 0.6002, 0.735], ["Al", 0.3328, 0.4901, 0.9508], ["O", 0.2025, 0.9141, 0.7818], ["O", 0.6735, 0.8122, 0.9593], ["O", 0.35, 0.8181, 0.7909], ["Al", 0.7015, 0.4365, 0.8803], ["Al", 0.3074, 0.1787, 0.8021], ["O", 0.6525, 0.3825, 0.632], ["N", 0.3223, 0.339, 0.8186], ["Al", 0.4936, 0.3616, 0.6485], ["O", 0.9111, 0.8426, 0.7848], ["Al", 0.2879, 0.8891, 0.818], ["Al", 0.179, 0.2016, 0.7143], ["Al", 0.2359, 0.4118, 0.7943], ["Al", 0.6611, 0.1572, 0.9513], ["Al", 0.84, 0.2258, 0.7933], ["Al", 0.774, 0.7771, 0.657], ["O", 0.9766, 0.3126, 0.9128], ["O", 0.8896, 0.1829, 0.6881], ["O", 0.0375, 0.8544, 0.8761], ["O", 0.6229, 0.6698, 0.6739], ["Al", 0.7945, 0.007, 0.7002], ["N", 0.6458, 0.3887, 0.7385], ["Al", 0.9944, 0.3566, 0.9479], ["Al", 0.4449, 0.9311, 0.8812], ["Al", 0.9854, 0.4747, 0.7687], ["O", 0.4071, 0.5518, 0.9178]]}, "definitions": "The barrier for holes is the channel's valence edge less the insulator's, and that for electrons is the insulator's conduction edge less the channel's. By our own rule, the glass's valence edge passes over one filled level for every 20 anions, which in oxides usually puts it 0.2 to 0.7 eV under the highest, and with nitrogen can put it further. Its conduction edge passes over up to as many empty levels that are spread over fewer than ten atoms.", "run_times": ["r²SCAN and HSE06 on the channel's crystal (4 atoms): 11 s on 16 vCPUs (Intel Xeon).", "melt, quench and vibrations of the glass with PET-MAD, 6 runs (124 atoms): 2,934 to 4,886 s each on 4 vCPUs (AMD EPYC).", "r²SCAN relaxation of the glass in the DFT code, 6 runs (124 atoms): 130 to 419 s each on 16 vCPUs (Intel Xeon).", "levels of the glass in the DFT code, once with HSE06 and twice with dielectric-dependent PBE0, 6 runs (124 atoms): 230 to 488 s each on 16 vCPUs (Intel Xeon).", "melt and quench of the insulator on the channel with PET-MAD, 10 runs (312 atoms): 1,017 to 2,799 s each on 16 vCPUs (AMD EPYC, Intel Xeon).", "r²SCAN relaxation of the stack in the DFT code, 10 runs (402 atoms): 338 to 903 s each on 16 vCPUs (Intel Xeon)."]}